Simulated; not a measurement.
{"material": "A free film of antipolar orthorhombic (Pbca) ZrO2 with (010) faces, 6 layers of cations thick, at -1.5% biaxial strain, bare", "series": ["A free film of antipolar orthorhombic (Pbca) ZrO2 with (010) faces, 6 layers of cations thick, bare. What changes is the strain.", "A free film of ZrO2 with faces that come from the fluorite cube's {100}, 6 layers of cations thick, at -1.5% biaxial strain, bare. What changes is the phase and its face.", "A free film of a compound in the phase antipolar orthorhombic (Pbca) with (010) faces, 6 layers of cations thick, at -1.5% biaxial strain, bare. What changes is the compound."], "method": "Plane-wave PAW DFT in VASP 6.6.1, with static nuclei and a 600 eV cutoff, on a neutral periodic film of Zr24O48 with 14 Å of vacuum and a dipole correction. It was cut from the crystal's r²SCAN+rVV10 structure (indexed on a cell of 10.068, 5.263 and 5.085 Å at 90.0°, 90.0° and 90.0°), with a face of 5.009 × 9.917 Å at 90.0°. Energies are on a 2×1 k-mesh that is shifted off Γ. Levels are on a 2×2 one with Γ, which can miss a band's edge, and so are HSE06's energies, as differences from r²SCAN+rVV10's. One-shot HSE06 is HSE06's energy and levels on r²SCAN+rVV10's orbitals, without self-consistency. There is no vibrational energy, substrate or electrode. The learned potential PET-MAD, with an electrostatic term of ours, relaxed 1937 arrangements of a face on 5 cuts of the crystal, with the inside held, and then 69 whole films. It also relaxed 19 starts made from the forms that like films take at another thickness or strain, in a smaller cell or in a like compound. With steps from PET-MAD, r²SCAN+rVV10 relaxed 2 structures, and this is the lowest that keeps the phase. The others ended +0.09 eV from it. No larger cell was searched, and no other phase unless this film or a like one fell into it. Every atom was free, with no symmetry. The other functionals' values are single points on that structure and on its crystal's. By our own marks, a film keeps its phase if at most a twentieth of its middle layers' bonds break, as few are new, and as vectors they lie within 0.35 Å of the crystal's on average. A bond that moves by over 1.2 Å counts as broken.", "known_errors": ["r²SCAN+rVV10's bare surface energies, as means over Wulff shapes, against 17 measured on oxides, nearly all by calorimetry on powders: 28% off on average (our mark is 25%), and 7 are too large in size; the changes between them are 79% off (mark 50%), and 37 of 49 go the right way. This missed our marks. The measurements disagree too: monoclinic ZrO2 has 3.45 J/m² by its heat of solution (Radha et al., 2009), and 1.93 by that of adsorbing water (Drazin and Castro, 2015).", "r²SCAN+rVV10's shifts of the outer atoms, against 18 from diffraction on TiO2, Al2O3, MgO and ZnO: 64% off on average (our mark is 40%), and 12 are too large in size; 16 of 18 have the right sign. This missed our marks.", "The crystals' ionisation energies in HSE06, one-shot or self-consistent, against 9 from photoemission on oxides and GaN: 7% off on average (our mark is 10%), and 3 are too large in size; the changes between them are 71% off (mark 50%), and 24 of 27 go the right way. This missed our marks.", "A search with twice the effort, from another seed, found a lower form, by over 0.02 J/m², in 0 of 40 bare films that keep their phase. The largest gain was 0.00 J/m², or 0% of their mean surface energy.", "The records give the forms so found, but a film with no such start may have missed as much.", "In PBEsol, Quantum ESPRESSO's energies for each area differ from VASP's by 1.1% on average, in 82 of our bare films.", "On average over the 319 of our bare ZrO2 films that had both, one-shot HSE06 differs from self-consistent HSE06 by 0.2% in the energy for each area, +0.05 eV (+0.6%) in the ionisation energy and +0.12 eV (+2.4%) in the gap."], "thickness_at_the_crystal's_density_nm": 1.6, "r²SCAN+rVV10_phase": "Of the 84 bonds that its middle has as cut, it has broken 0, and it has made 0 new. As vectors they lie 0.04 Å from the crystal's. The coordination there is 6.8. So it keeps its phase.", "energies": {"about": "The film's energy over that of its crystal under the same strain, for the area of its two faces, so it's their mean.", "surface_energy_J_per_m2": {"r²SCAN+rVV10": 2.058, "r²SCAN": 1.798, "PBEsol": 1.688, "LDA": 1.955, "one-shot HSE06": 1.669, "spread_as_percent_of_the_main_value": 19}, "the_compound's_usual_phase": "monoclinic (P2₁/c)", "the_film's_energy_over_that_phase's_crystal_meV_per_cation": {"r²SCAN+rVV10": 571.0, "r²SCAN": 529.0, "PBEsol": 489.2, "LDA": 526.7, "one-shot HSE06": 504.6}, "its_own_crystal's_part_of_that_meV_per_cation": {"r²SCAN+rVV10": 39.2, "r²SCAN": 64.5, "PBEsol": 52.9, "LDA": 21.7, "one-shot HSE06": 73.5}}, "r²SCAN+rVV10_stress": {"about": "The film's stress beyond its crystal's, as the mean of its two faces. It's positive where a face would shrink, and x is along the cell's first axis.", "surface_stress_N_per_m": {"xx": 1.15, "yy": -0.35, "xy": 0.0}, "the_crystal's_own_GPa": {"xx": -5.94, "yy": -5.47, "xy": -0.01}}, "levels_eV": {"the_top's_vacuum_over_the_bottom's": {"r²SCAN+rVV10": 0.0, "r²SCAN": 0.0, "PBEsol": 0.0, "LDA": 0.0}, "about_the_edges": "Against the vacuum beside each face. The film's own edges are its last filled and first empty levels, wherever in the film they lie. The crystal's edges are those of the bulk, placed by the mean potential at the middle layers' cations, so they leave out surface states and confinement.", "the_film's_own_edges": {"r²SCAN+rVV10": {"top": {"ionisation_energy": 7.63, "electron_affinity": 3.81}, "bottom": {"ionisation_energy": 7.63, "electron_affinity": 3.81}, "gap": 3.82}, "one-shot HSE06": {"top": {"ionisation_energy": 8.38, "electron_affinity": 3.37}, "bottom": {"ionisation_energy": 8.38, "electron_affinity": 3.37}, "gap": 5.01}}, "the_crystal's_edges": {"r²SCAN+rVV10": {"top": {"ionisation_energy": 8.23, "electron_affinity": 3.81}, "bottom": {"ionisation_energy": 8.23, "electron_affinity": 3.81}, "gap": 4.42}, "one-shot HSE06": {"top": {"ionisation_energy": 8.99, "electron_affinity": 3.35}, "bottom": {"ionisation_energy": 8.99, "electron_affinity": 3.35}, "gap": 5.63}}}, "r²SCAN+rVV10_structure": {"about": "Coordinations are Hoppe's effective ones, with their weighted bond lengths. An anion's charge is Bader's, with its hydrogens'. A face's anions are those down to 1.2 Å under its outer layer of cations.", "space_group_within_0.05_A": "Pca2_1", "its_cut_leaves_two_like_faces": true, "the_crystal": {"coordination": 6.8, "bond_A": 2.141, "bader_charge_e": 2.68, "anions": ["8 O on 3 cations at 2.12 Å, -1.33 e", "8 O on 4 cations at 2.18 Å, -1.34 e"]}, "layers_of_cations_from_the_top": {"coordination": [5.1, 6.8, 6.8, 6.8, 6.8, 5.1], "bond_A": [2.067, 2.133, 2.14, 2.14, 2.133, 2.066], "bader_charge_e": [2.59, 2.67, 2.67, 2.67, 2.67, 2.59]}, "spacings_between_them_A": [2.616, 2.677, 2.656, 2.677, 2.616], "their_changes_from_the_crystal's_percent": [-1.6, 0.7, -0.2, 0.7, -1.6], "each_face's_anions_and_any_foreign_ones_inside": {"top": ["4 O on 2 cations at 1.99 Å, -1.24 e", "2 O on 3 cations at 2.15 Å, -1.34 e"], "bottom": ["4 O on 2 cations at 1.99 Å, -1.24 e", "2 O on 3 cations at 2.15 Å, -1.34 e"]}, "cell_A": [[5.009, 0.0, 0.0], [0.0, 9.917, 0.0], [0.0, 0.0, 29.5]], "fractional_positions": {"O": "0.0292 0.0020 0.7627; 0.4729 0.5019 0.7627; 0.9167 0.2891 0.7509; 0.5852 0.7892 0.7509; 0.0951 0.7032 0.7085; 0.4067 0.2033 0.7084; 0.9827 0.4797 0.6807; 0.5187 0.9797 0.6807; 0.0161 0.9763 0.6770; 0.4853 0.4763 0.6770; 0.9016 0.2152 0.6595; 0.6002 0.7151 0.6595; 0.1295 0.7900 0.6132; 0.3723 0.2900 0.6132; 0.9893 0.5225 0.5930; 0.5123 0.0225 0.5930; 0.0134 0.0258 0.5873; 0.4881 0.5258 0.5873; 0.8643 0.2913 0.5673; 0.6374 0.7913 0.5673; 0.1352 0.7066 0.5233; 0.3663 0.2066 0.5233; 0.0012 0.9741 0.5016; 0.5000 0.4741 0.5016; 0.0000 0.4741 0.4984; 0.5012 0.9741 0.4984; 0.8663 0.2066 0.4767; 0.6352 0.7066 0.4767; 0.1374 0.7913 0.4327; 0.3642 0.2913 0.4327; 0.9881 0.5258 0.4127; 0.5134 0.0258 0.4127; 0.0122 0.0224 0.4070; 0.4892 0.5225 0.4070; 0.8722 0.2900 0.3868; 0.6294 0.7900 0.3868; 0.1000 0.7151 0.3405; 0.4015 0.2152 0.3405; 0.5159 0.9764 0.3230; 0.9852 0.4763 0.3230; 0.0186 0.9796 0.3193; 0.4825 0.4797 0.3193; 0.9065 0.2032 0.2916; 0.5947 0.7033 0.2915; 0.0848 0.7891 0.2491; 0.4164 0.2891 0.2491; 0.9724 0.5019 0.2373; 0.5286 0.0019 0.2373", "Zr": "0.2474 0.3790 0.7276; 0.2544 0.8790 0.7276; 0.8054 0.1202 0.7213; 0.6962 0.6202 0.7213; 0.2341 0.6123 0.6421; 0.2673 0.1123 0.6421; 0.7444 0.3847 0.6294; 0.7572 0.8847 0.6294; 0.2458 0.3835 0.5514; 0.2557 0.8835 0.5514; 0.7532 0.1138 0.5387; 0.7482 0.6138 0.5386; 0.2481 0.6138 0.4614; 0.2532 0.1138 0.4613; 0.7458 0.3835 0.4486; 0.7556 0.8835 0.4486; 0.2443 0.3847 0.3706; 0.2571 0.8846 0.3706; 0.7672 0.1123 0.3579; 0.7340 0.6123 0.3579; 0.1960 0.6202 0.2787; 0.3052 0.1202 0.2787; 0.7471 0.3790 0.2724; 0.7540 0.8791 0.2724"}}, "run_times": ["a crystal's r²SCAN+rVV10 relaxation in VASP, with steps from PET-MAD, 3 runs (12 to 24 atoms): 274 to 824 s each on 16 vCPUs (AMD EPYC).", "a search of the faces with the learned potential PET-MAD, 6 runs (72 atoms): 266 to 1,354 s each on 16 vCPUs (AMD EPYC, Intel Xeon).", "a film's r²SCAN+rVV10 relaxation in VASP, with steps from PET-MAD, 2 runs (72 atoms): 815 to 1,066 s each on 16 vCPUs (AMD EPYC, Intel Xeon).", "relaxations with the learned potential PET-MAD, 3 runs (72 atoms): 42 to 49 s each on 8 vCPUs (AMD EPYC, Intel Xeon).", "a film's single points in VASP, in r²SCAN+rVV10, r²SCAN, PBEsol and the LDA, with Bader's charges by critic2 (72 atoms): 1,358 s on 16 vCPUs (Intel Xeon).", "a film's one-shot HSE06 single point in VASP, after one in r²SCAN+rVV10 (72 atoms): 1,190 s on 32 vCPUs (Intel Xeon).", "a crystal's single points in VASP, in r²SCAN+rVV10, r²SCAN, PBEsol and the LDA, with Bader's charges by critic2, 2 runs (24 atoms): 484 to 487 s each on 8 vCPUs (AMD EPYC, Intel Xeon).", "a crystal's one-shot HSE06 single point in VASP, after one in r²SCAN+rVV10, 3 runs (24 atoms): 330 to 452 s each on 16 vCPUs (AMD EPYC, Intel Xeon).", "a crystal's single points in VASP, in r²SCAN+rVV10, r²SCAN, PBEsol and the LDA, with Bader's charges by critic2, 2 runs (12 to 24 atoms): 179 to 523 s each on 16 vCPUs (AMD EPYC).", "a crystal's one-shot HSE06 single point in VASP, after one in r²SCAN+rVV10 (12 atoms): 197 s on 8 vCPUs (AMD EPYC)."]}